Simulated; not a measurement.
{"formula": "NaAcCl4", "space_group": "I4_1/amd", "property": "relaxed structure and formation energy", "method": {"name": "r²SCAN+rVV10", "program": "dft", "known_error": "On compounds with a large volume per atom in our tests, it missed measured formation enthalpies by 0.06 eV per atom and volumes by 1.7% on average."}, "notes": ["A learned potential took the relaxation's first steps, and DFT finished it. No distortion of lower symmetry was looked for, except any that an order of spins or orbitals brings, so the crystal may be unstable against one.", "The values with spin–orbit coupling rest on a further run, with no atom moved. All the others leave it out.", "The hull is built from a list of measured and predicted phases of these elements, in the same method. Most of those were relaxed by a learned potential and then loosely by DFT, which in a few left the potential's cell as it was.", "The formation energy is relative to bcc Na, fcc Ac and Cl₂ molecules.", "Actinium has no stable isotope, so this crystal is radioactive.", "The gap of a halide in r²SCAN+rVV10 is typically 25 to 35% too narrow, by our tests."], "structure": {"origin_choice": 2, "cell": {"a": 6.921, "c": 13.847}, "sites": [["Na", "4a", 0, 0.75, 0.125], ["Ac", "4b", 0, 0.25, 0.375], ["Cl", "16f", 0.2513, 0, 0]], "relaxed_in": "r²SCAN+rVV10", "before_relaxation": {"source": "a calculated one from the Alexandria database", "space_group": "I4_1/amd", "origin_choice": 2, "cell": {"a": 7.021, "c": 13.991}, "sites": [["Na", "4a", 0, 0.75, 0.125], ["Ac", "4b", 0, 0.25, 0.375], ["Cl", "16f", 0.2559, 0, 0]]}}, "values": {"formation_energy_eV_per_atom": -2.63, "energy_above_hull_meV_per_atom": 60, "cohesive_energy_eV_per_atom": 4.33, "band_gap_eV": 4.99, "gap_is_direct": false, "least_direct_gap_eV": 5.14, "density_g_per_cm3": 3.92, "volume_Å3_per_atom": 27.64, "magnetic_order": "none", "formation_energy_with_spin_orbit_eV_per_atom": -2.626, "band_gap_with_spin_orbit_eV": 5.0, "least_direct_gap_with_spin_orbit_eV": 5.15, "dimensions_of_bonding": 3, "is_polar": false, "nearest_neighbours_Å": {"Ac–Cl": 2.99, "Na–Cl": 3.0}, "neighbours": {"Na": "8 Cl at 3.00 Å [NaCl₈ cube]", "Ac": "8 Cl at 2.99 Å [AcCl₈ cube]", "Cl": "2 Ac at 2.99 Å and 2 Na at 3.00 Å"}, "lowest_mixture_of_other_formulas": [{"formula": "AcCl3", "space_group": "P6_3/m", "share_of_atoms": 0.667, "formation_energy_eV_per_atom": -2.962, "structure_is_from": "the Materials Project"}, {"formula": "NaCl", "space_group": "Fm-3m", "share_of_atoms": 0.333, "formation_energy_eV_per_atom": -2.147, "structure_is_from": "the Materials Project"}], "energy_above_that_mixture_meV_per_atom": 60}, "notes_on_the_results": {"notes": ["Through its 8 Cl, Na shares edges with 4 Na and 8 Ac. Through its 8 Cl, Ac shares edges with 8 Na and 4 Ac.", "Another structure of this formula, one built by analogy with a form of NaErCl₄, in space group P2/c, lies 24 meV per atom below the crystal. That structure has a formation energy of −2.654 eV per atom and 27.5 Å³ per atom, and is listed with 12 atoms in its primitive cell. On its own mesh of k-points, that structure's gap is 5.6 eV in r²SCAN+rVV10.", "No moments survive from a start with parallel spins.", "The band gap is indirect, from Γ to a point near k = (0, 0, 0.86). The least direct gap lies at Γ. Here k is in the reciprocal axes of the conventional cell."]}, "run_times": {"relaxation_and_ground_state": ["The learned potential PET-MAD, first guess at the structure, which DFT may not use (12 atoms): 11 s on 4 vCPUs (AMD EPYC).", "r²SCAN+rVV10 single point, 3 runs (12 atoms): from 34 s (16 k-points) to 62 s (32 k-points, spin-polarised) on 4 vCPUs (Intel Xeon), summing to 2.3 min.", "r²SCAN+rVV10 relaxation (12 atoms, 32 k-points, 4 steps): 96 s on 4 vCPUs (Intel Xeon).", "r²SCAN+rVV10 single point with band energies (12 atoms, 32 k-points, bands at 41 k-points): 17 s on 16 vCPUs (Intel Xeon).", "r²SCAN+rVV10 single point with band energies, 3 runs (12 atoms, 32 k-points): from 38 s (bands at 5 k-points) to 42 s (bands at 14 k-points) on 4 vCPUs (Intel Xeon), summing to 2.0 min.", "r²SCAN+rVV10+SOC single point with band energies (12 atoms, 16 k-points, bands at 8 k-points): 18 s on 16 vCPUs (AMD EPYC).", "Together these used 34 vCPU-minutes."]}}